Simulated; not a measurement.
{"formula": "CaYCuTe2Se", "space_group": "Cmcm", "property": "Seebeck coefficient against doping and temperature", "of": {"carriers": "holes"}, "method": {"name": "Boltzmann equation at a constant relaxation time, on HSE06's bands with spin–orbit coupling, as our own script fitted them to its levels and r²SCAN's", "program": "The DFT code and BoltzTraP2 26.3.1", "known_error": "In our tests on 16 doped crystals with gaps under 1 eV in r²SCAN, it missed 66 measured coefficients by 20 μV/K in the median, and nine in ten by under 70. Our checks add no k-points between the lines that a note describes, so a value can occasionally be off by several times what they show, above all where many bands cross near an edge, as in a supercell."}, "notes": ["Each mass is that of one parabolic band with as many holes and the same conductivity or Seebeck coefficient.", "The values without an axis are for grains of all orientations side by side.", "While one sign of carrier conducts, the coefficient depends on how the relaxation time changes with energy, and not on its length. The second set of values has scattering in proportion to the density of states, which in doped crystals missed measurements by more, nearly always falling short, and sometimes had the wrong sign.", "Doping only moves the Fermi level in the static crystal's bands, which is crude at 10²¹ per cm³. Phonon drag and polarons are left out, and whether the crystal can be so doped or so heated isn't calculated.", "The remaining notes are on the crystal's structure and ground state.", "r²SCAN+rVV10 puts Cu's and Ag's filled d levels too high, so such a compound's gap is typically 0.6 to 1.1 eV too narrow, and can close.", "With spin–orbit coupling a gap in r²SCAN+rVV10 is usually too narrow, so it needn't be nearer the real one than the gap without."], "caution": "Some of these results are doubtful; see the notes after them.", "values": {"net_doping_per_cm3": [1e+18, 1e+19, 1e+20, 1e+21], "seebeck_coefficient_microvolt_per_K": {"300 K": [363, 178, 75, 29], "600 K": [483, 292, 149, 57], "900 K": [559, 376, 207, 84]}, "seebeck_coefficient_with_scattering_by_density_of_states_microvolt_per_K": {"300 K": [307, 123, 7, 5], "600 K": [396, 203, 51, 16], "900 K": [454, 267, 99, 25]}, "seebeck_coefficient_by_axis_microvolt_per_K": {"a": {"300 K": [362, 178, 84, 32], "600 K": [494, 304, 166, 62], "900 K": [573, 395, 226, 88]}, "b": {"300 K": [376, 193, 92, 25], "600 K": [510, 319, 168, 53], "900 K": [585, 399, 222, 81]}, "c": {"300 K": [356, 169, 48, 26], "600 K": [451, 258, 101, 52], "900 K": [513, 325, 154, 80]}}, "conductivity_over_relaxation_time_1e18_per_ohm_m_s": {"300 K": [0.071, 0.68, 4.8, 34], "600 K": [0.057, 0.55, 4.6, 33], "900 K": [0.048, 0.47, 4.2, 31]}, "conductivity_over_relaxation_time_by_axis_1e18_per_ohm_m_s": {"a": {"300 K": [0.079, 0.74, 5.5, 52], "600 K": [0.065, 0.63, 5.6, 51], "900 K": [0.059, 0.58, 5.5, 48]}, "b": {"300 K": [0.049, 0.48, 4.4, 37], "600 K": [0.046, 0.46, 4.4, 36], "900 K": [0.044, 0.43, 4.2, 34]}, "c": {"300 K": [0.086, 0.81, 4.5, 12], "600 K": [0.06, 0.57, 3.8, 13], "900 K": [0.042, 0.4, 3.0, 13]}}, "undoped_seebeck_coefficient_microvolt_per_K": {"600 K": 20, "900 K": -28}, "undoped_seebeck_coefficient_with_scattering_by_density_of_states_microvolt_per_K": {"600 K": 218, "900 K": 29}, "undoped_seebeck_coefficient_by_axis_microvolt_per_K": {"a": {"600 K": -191, "900 K": -157}, "b": {"600 K": 81, "900 K": 70}, "c": {"600 K": 328, "900 K": 132}}, "undoped_conductivity_over_relaxation_time_1e18_per_ohm_m_s": {"600 K": 0.00017, "900 K": 0.0082}, "undoped_conductivity_over_relaxation_time_by_axis_1e18_per_ohm_m_s": {"a": {"600 K": 0.00024, "900 K": 0.012}, "b": {"600 K": 0.00013, "900 K": 0.0067}, "c": {"600 K": 0.00014, "900 K": 0.0057}}, "undoped_carriers_of_each_sign_per_cm3": {"600 K": 1500000000000000.0, "900 K": 8.2e+16}, "fermi_level_below_the_valence_band_top_eV": {"300 K": [-0.04, 0.03, 0.16, 0.44], "600 K": [-0.15, -0.03, 0.13, 0.43], "900 K": [-0.3, -0.12, 0.09, 0.41]}, "conductivity_mass_in_electron_masses": {"300 K": [0.4, 0.42, 0.58, 0.83], "600 K": [0.49, 0.51, 0.61, 0.85], "900 K": [0.59, 0.6, 0.67, 0.89]}, "seebeck_mass_in_electron_masses": {"300 K": [0.36, 0.37, 0.56, 0.95], "600 K": [0.46, 0.48, 0.65, 0.97], "900 K": [0.61, 0.62, 0.73, 0.98]}, "highest_power_factor_over_relaxation_time_1e10_W_per_m_K2_s": {"300 K": 4.5, "600 K": 14, "900 K": 25}, "doping_at_that_power_factor_per_cm3": {"300 K": 3e+20, "600 K": 4e+20, "900 K": 5e+20}, "seebeck_coefficient_at_that_power_factor_microvolt_per_K": {"300 K": 59, "600 K": 97, "900 K": 122}, "with_a_coefficient_of_at_least_100_microvolt_per_K": {"highest_power_factor_over_relaxation_time_1e10_W_per_m_K2_s": {"300 K": 2.2, "600 K": 14}, "doping_at_that_power_factor_per_cm3": {"300 K": 2e+19, "600 K": 3e+20}, "seebeck_coefficient_at_that_power_factor_microvolt_per_K": {"300 K": 135, "600 K": 100}}, "gap_of_these_bands_eV": 1.01}, "structure": {"cell": {"a": 4.175, "b": 13.958, "c": 10.667}, "sites": [["Ca", "4c", 0, 0.2668, 0.25], ["Y", "4a", 0, 0, 0], ["Cu", "4c", 0, 0.5219, 0.25], ["Te", "8f", 0, 0.3513, 0.5694], ["Se", "4c", 0, 0.9219, 0.25]], "relaxed_in": "r²SCAN+rVV10", "starting_structure": "a calculated one from the Open Quantum Materials Database"}, "ground_state": {"method": "r²SCAN+rVV10", "program": "dft", "energy_above_hull_meV_per_atom": 36, "magnetic_order": "none"}, "notes_on_the_results": {"notes": ["The bands are r²SCAN's, corrected by a fit to HSE06's own levels at 36 k-points. Near the edges the fit misses a point that is left out of it by about 5 meV, on average.", "The bands have a gap of 1.01 eV, against a gap of 0.68 eV in r²SCAN with spin–orbit coupling.", "Within 0.3 eV of their top, the valence bands have maxima at Γ (one valley) and at Γ (one valley, 0.18 eV lower).", "The sums count the calculated bands' states within 1.2 eV of the band edges, with BoltzTraP2's limit on the Fermi function's argument (fd._FD_XMAX) set to 60. For the second set, our script finds the mean squared velocity at each energy in bins of 0.005 meV, on up to eight randomly shifted k-meshes.", "BoltzTraP2 interpolated the bands from 360 k-points that symmetry leaves distinct, and misses further points near the edges by about 1 meV. The crystal's lattice planes lie up to 10.7 Å apart, so each k-point near a band edge was put on a line of 12 across the zone, at right angles to those planes. As a check, the sums were repeated with lines of half as many, and with a Fourier series that is smoother from one line to the next, each time with other random shifts. That changes the given tables of Seebeck coefficients and conductivities by 3% or less, with a coefficient's size taken as at least 86 μV/K and at most 500.", "The undoped crystal's own electrons and holes change the coefficient by 10 μV/K or more up to 10¹⁸ per cm³ at 900 K, and the second set's often at heavier doping and lower temperature too. Those values hang on the gap, and on giving electrons and holes the same relaxation time.", "The undoped values hang on the gap, and the coefficient above all on the assumption that electrons and holes have the same relaxation time. At 900 K the two sets disagree even in its sign, so the bands alone don't settle it. At 600 and 900 K they hold only for a perfect crystal, since a real one's defects can outnumber so few carriers. At 300 K so few carriers cross the gap that they aren't given.", "The highest power factor is sought among the dopings of 10¹⁷ to 10²¹ per cm³ that give the coefficient the carriers' own sign, and leave the Fermi level within 0.5 eV of the gap. At 300 and 600 K its coefficient is under 100 μV/K in size, so the carriers' own conduction of heat would leave a poor thermoelectric."]}, "run_times": {"this_property": ["r²SCAN single point, 2 runs (12 atoms): 14 s (48 k-points) and 23 s (144 k-points) on 4 vCPUs (AMD EPYC).", "r²SCAN single point with band energies (12 atoms, 96 k-points, bands at 99 k-points): 18 s on 16 vCPUs (AMD EPYC).", "r²SCAN single point with band energies (12 atoms, 96 k-points, bands at 8 k-points): 20 s on 4 vCPUs (AMD EPYC).", "r²SCAN+SOC single point with band energies, 6 runs (12 atoms, 81 k-points): from 10 s (bands at 6 k-points) to 72 s (bands at 48 k-points) on 16 vCPUs, summing to 3.9 min.", "Gaussian-process model of a hybrid's correction to the bands, 3 runs: 1 s each on 4 vCPUs (AMD EPYC), summing to 3 s.", "HSE06+SOC single point with band energies, 3 runs (12 atoms, 12 k-points, light settings): from 77 s (bands at 9 k-points) to 1.7 min (bands at 12 k-points) on 32 vCPUs (Intel Xeon), summing to 4.3 min.", "r²SCAN+SOC single point with band energies, 3 runs (12 atoms, 81 k-points): from 1.9 min (bands at 66 k-points) to 2.1 min (bands at 67 k-points) on 16 vCPUs (Intel Xeon), summing to 6.1 min.", "BoltzTraP2, band interpolation and Boltzmann transport, 3 runs (12 atoms, 6 bands): from 7 s (262 irreducible k-points) to 9 s (360 irreducible k-points) on 4 vCPUs (AMD EPYC), summing to 23 s.", "BoltzTraP2, band interpolation and search for valleys (12 atoms, 6 bands, 167 irreducible k-points): 3 s on 4 vCPUs (AMD EPYC).", "Together these used 5.1 vCPU-hours."]}}